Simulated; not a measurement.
{"formula": "BiOF", "space_group": "Pnma", "property": "elastic stiffness", "method": {"name": "r²SCAN, from the stresses under strains of about 1% with the atoms relaxed, at 0 K", "program": "dft", "known_error": "In our tests of r²SCAN on semiconductors and insulators without moments, the bulk modulus was typically 6% from the measured one (167 crystals), and the shear modulus 4%, mostly too high (57)."}, "notes": ["The constants are the independent ones, in Voigt's notation, with x along a and y in the plane of a and b.", "The first three moduli are a polycrystal's, as Hill's means of Reuss's and Voigt's bounds, and they give the sound speeds and the Debye temperature. The hydrostatic bulk modulus is a single crystal's, in the limit of zero pressure. The minimum conductivity is Cahill's estimate of what vibrations alone would carry in the same solid fully disordered, at high temperature, and isn't the crystal's.", "An elastically stable crystal can still have unstable vibrations.", "The values leave out spin–orbit coupling.", "The remaining notes are on the crystal's structure and ground state.", "With spin–orbit coupling a gap in r²SCAN is usually too narrow, so it needn't be nearer the real one than the gap without."], "caution": "The crystal's structure or ground state is in some doubt; see the notes after the results.", "values": {"bulk_modulus_GPa": 53.0, "shear_modulus_GPa": 31.6, "young_modulus_GPa": 79.0, "poisson_ratio": 0.25, "elastically_stable": true, "elastic_constants_GPa": {"C11": 82.9, "C12": 22.4, "C13": 20.8, "C22": 143, "C23": 36.1, "C33": 109, "C44": 24.9, "C55": 21.7, "C66": 33.1}, "density_g_per_cm3": 9.03, "hydrostatic_bulk_modulus_GPa": 51.3, "bulk_modulus_bounds_GPa": [51.3, 54.8], "shear_modulus_bounds_GPa": [30.2, 32.9], "universal_anisotropy_index": 0.53, "bulk_over_shear_modulus": 1.68, "young_moduli_along_x_y_z_GPa": [77.1, 128, 96.5], "linear_compressibilities_along_x_y_z_per_TPa": [9.46, 3.98, 6.08], "longitudinal_sound_speed_km_per_s": 3.24, "transverse_sound_speed_km_per_s": 1.87, "mean_sound_speed_km_per_s": 2.08, "debye_temperature_K": 251, "minimum_lattice_thermal_conductivity_W_per_m_K": 0.64}, "measured": ["Measured on BiOF (E0_1 type, P4/nmm): density 9.1 g/cm³.", "Measured on BiOF (zavaritskite, P4/nmm): density 9 g/cm³ (measured specific gravity)."], "structure": {"cell": {"a": 6.463, "b": 3.607, "c": 7.697}, "sites": [["Bi", "4c", 0.2039, 0.25, 0.0969], ["O", "4c", 0.0042, 0.25, 0.8647], ["F", "4c", 0.1456, 0.25, 0.414]], "relaxed_in": "r²SCAN", "starting_structure": "a calculated one from the Materials Project"}, "ground_state": {"method": "r²SCAN", "program": "dft", "energy_above_hull_meV_per_atom": 38, "magnetic_order": "none"}, "notes_on_the_results": {"notes": ["The remaining notes are on the crystal's structure and ground state.", "The crystal lies 38 meV per atom above another structure of this formula, one built by analogy with a form of ScOF, in space group Pbcm.", "Another structure of this formula, a measured one (COD 1008842) in space group P4/nmm, lies 36 meV per atom below the crystal.", "Without spin–orbit coupling, a wide gap in r²SCAN of an oxide of Bi is typically within about 10% of the measured edge of absorption."]}, "run_times": {"this_property": ["r²SCAN relaxation in a fixed cell for the elastic constants, 6 runs (12 atoms, 108 k-points): from 10 s (4 steps) to 15 s (6 steps) on 16 vCPUs (AMD EPYC), summing to 71 s.", "r²SCAN relaxation in a fixed cell for the elastic constants (12 atoms, 108 k-points, 4 steps): 20 s on 4 vCPUs (Intel Xeon).", "Together these used 20 vCPU-minutes."]}}